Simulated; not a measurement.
{"formula": "Na2Zn3(SeO3)4", "space_group": "C2/c", "property": "the gap and the moments in HISS, a hybrid with two range separations", "method": {"name": "a middle-range hybrid, starting from the crystal as relaxed in r²SCAN", "program": "dft", "run_in": "HISS", "in_general": "HISS has exact exchange only at middle range (Lucero et al., 2012). Spin–orbit coupling and zero-point motion are left out. Allowing for those, in our tests it usually beat HSE06 in main-group semiconductors above 1.5 eV (tetrahedral ones mostly within 0.3), copper and silver halides, and wide-gap ionic crystals, though there it stays too narrow. Narrower gaps were too wide, and transition-metal oxides' by up to 3 eV. The DFT code gives the levels and the moments, and our own scripts find the band edges among them.", "caveats": ["The authors of HISS fitted its three parameters partly to the band gaps of a small set of solids, and this crystal may have been among them."]}, "notes": ["The DFT code calculated the crystal as relaxed in r²SCAN, with no atom moved, in HISS, which has exact exchange only at middle range, on PBE: at most 36%, where two electrons are 0.8 Å apart, and none where they meet or are far apart."], "structure": {"cell": {"a": 12.209, "b": 6.704, "c": 14.573, "beta": 90.2}, "sites": [["Na", "8f", 0.1266, 0.1345, 0.465], ["Zn", "4e", 0, 0.2315, 0.25], ["Zn", "8f", 0.0075, 0.3122, 0.868], ["Se", "8f", 0.1403, 0.33, 0.0682], ["Se", "8f", 0.1813, 0.1014, 0.7313], ["O", "8f", 0.0301, 0.4009, 0.14], ["O", "8f", 0.0679, 0.2107, 0.9845], ["O", "8f", 0.0982, 0.0879, 0.6368], ["O", "8f", 0.1274, 0.3088, 0.7808], ["O", "8f", 0.1283, 0.0892, 0.2964], ["O", "8f", 0.1752, 0.4515, 0.524]], "relaxed_in": "r²SCAN", "starting_structure": "a measured one from the Crystallography Open Database"}, "values": {"band_gap_by_HISS_in_eV": 5.76, "excess_of_the_least_direct_gap_over_the_band_gap_by_HISS_in_eV": 0.16}, "notes_on_the_results": {"notes": ["Band gap (HISS): 5.76 eV, indirect, from the zone-boundary point k = (1, 0, 0) to a point near k = (0, 0.22, 0). The least direct gap is 5.92 eV, at a point near k = (0.88, 0, −0.3). r²SCAN's own gap is 4.09 eV, and its least direct gap is 4.21 eV. Here k is in the reciprocal axes of the conventional cell."]}, "run_times": {"this_calculation": ["HISS single point with band energies (42 atoms, 9 k-points, bands at 8 k-points): 11 min on 16 vCPUs (Intel Xeon)."]}}